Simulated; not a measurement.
{"formula": "Zn2SnO4", "space_group": "P4_122", "property": "a dopant's or impurity's charge states, levels and formation energy", "of": {"defect": "Pt on Sn's site"}, "series": ["Guests on Sn's site in Zn2SnO4 (P4_122)", "Pt on Sn's site in different crystals"], "results": {"r²SCAN": {"method": {"name": "r²SCAN supercell at one k-point, searched from several starting structures in PBEsol, corrected for its size, and set against HSE06's band edges, with the energies of the states that are stable or nearly so from a larger supercell of 280 atoms", "program": "VASP 6.6.1 for the supercells and the alignment of the band edges, and our DFT code for the host's permittivities, gap in HSE06 and competing phases, with our own scripts for the search, the relaxations and the size correction", "known_error": "As it's run here, against 33 measured levels of 4d and 5d metals on a site (21 in Si or Ge), this method was 0.18 eV off on average, or 14% of the gap (35% at worst), and mostly too high, where guessing mid-gap is 26% off. Any that it didn't find in the gap (5) count as at its edge. That passed our mark. The tests of the method as it's run here weren't blind: the calculation, and our rules for which values count, were refined after results on those cases had been seen, though nothing was fitted to them. Formation energies were checked only for 8 interstitial 3d metals in Si, and were 0.43 eV (16%) from measured ones on average, and mostly too low.", "formation_energies": "They are VASP's, all lowered by 0.03 eV, which is our DFT code's difference from it on single points at a charge of 0, each with its own elements. That is because VASP's PAW files here are lighter."}, "values": {"host_band_gap_in_HSE06_eV": 3.27, "stable_charges": [2, 1, 0], "transition_levels": [{"charges": "+2/+1", "above_valence_band_eV": 0.63, "below_conduction_band_eV": 2.64}, {"charges": "+1/0", "above_valence_band_eV": 1.08, "below_conduction_band_eV": 2.19}], "formation_energy_with_fermi_level_at_valence_band_top_eV": {"+2": -1.7, "+1": -1.07, "0": 0.01}, "formation_energy_with_fermi_level_in_mid_gap_eV": 0.01, "growth_for_these_energies": {"favours_the_defect": "most", "chemical_potentials_from_elements_at_0_K_eV": {"Pt": 0.0, "Sn": -3.41}, "in_equilibrium_with": ["the phases into which the crystal would decompose, in its place", "O₂ gas at 1000 K and 1 bar", "elemental Pt", "solid SnO₂ from the Materials Project"]}, "unpaired_electrons": {"+2": 0, "+1": 1, "0": 0}, "capture_of_a_carrier": {"charge_before": 1, "captures": "electron", "zero_phonon_line_eV": 2.19, "relaxation_energy_eV": 0.47, "mean_phonon_energy_meV": 63, "huang_rhys_factor": 7.5, "classical_barrier_to_nonradiative_capture_eV": 1.57, "emission_peak_if_radiative_eV": 1.72, "emission_width_at_300_K_eV": 0.44}}, "bader_charges": {"method": "Bader's partition of r²SCAN's density in our DFT code, on VASP's structures and spins, in units of e. They are usually much smaller than formal charges.", "by_the_cell's_charge": {"+2": {"guest": 1.74, "atom_that_it_replaces": 2.53, "nearest_neighbours": [{"element": "O", "count": 6, "mean_charge": -1.1, "in_the_perfect_crystal": -1.31}]}, "+1": {"guest": 1.72, "atom_that_it_replaces": 2.53, "nearest_neighbours": [{"element": "O", "count": 6, "mean_charge": -1.11, "in_the_perfect_crystal": -1.31}]}, "0": {"guest": 1.57, "atom_that_it_replaces": 2.53, "nearest_neighbours": [{"element": "O", "count": 6, "mean_charge": -1.15, "in_the_perfect_crystal": -1.31}]}}}, "second_code": {"method": "Our DFT code repeated the stable states in r²SCAN as single points on VASP's structures and spins, with its own PAW files and its own energies of the elements. It then searched each for a lower electronic state, with the spin free and the atoms held. The structures, the band edges, any change in a larger supercell and any hydrogen-like estimate are taken from the first calculation, so those aren't checked.", "levels_above_valence_band": {"(+2/+1)": {"VASP_eV": 0.63, "dft_eV": 0.63, "difference_as_percent_of_the_gap": 0.1}, "(+1/0)": {"VASP_eV": 1.08, "dft_eV": 1.12, "difference_as_percent_of_the_gap": 1.1}}, "formation_energy_from_the_elements_in_mid_gap": {"VASP_eV": 3.46, "dft_eV": 3.43, "difference_as_percent": -0.9}, "search_by_charge": {"+2": "It found a state 0.09 eV below its first run, with a net moment of 2.0 μB.", "+1": "It found no state more than 0.05 eV lower.", "0": "It found no state more than 0.05 eV lower."}}, "g0w0": {"method": "Our DFT code ran G₀W₀ from r²SCAN, without spin–orbit coupling, on the host's own cell, with a k-mesh of 3×3×2, and on the defect's closed shells, with the supercell's 112 sites and one k-point. A closed shell's quasiparticle gives the level with the atoms held, and our own code corrects that for the cell's size, taking its charge as a point. VASP's energy of the relaxation that follows is added where an electron leaves, and subtracted where one arrives. A level that takes several electrons at once is the mean of its steps. These levels weren't converged in the cell's size or checked against measurements, and a d or f level can depend strongly on the functional from which G₀W₀ starts.", "host's_gap_eV": 3.85, "levels": {"(+1/0)": {"r²SCAN's_level_as_percent_of_HSE06's_gap": 33, "G₀W₀'s_level_above_its_valence_band_eV": 0.83, "as_percent_of_its_gap": 22, "steps": [{"from_charge": 0, "to_charge": 1, "G₀W₀'s_level_with_the_atoms_held_eV": 0.43, "r²SCAN's_relaxation_energy_eV": 0.39, "change_in_a_larger_supercell_eV": 0.01}]}}}}, "HSE06": {"method": {"name": "HSE06 supercell at one k-point, with the atoms relaxed from where r²SCAN left them after a search in PBEsol, and also from where the other hybrid did, and corrected for its size, with r²SCAN's changes of energy in a larger supercell of 280 atoms", "program": "Our DFT code, after the semilocal runs in VASP 6.6.1, with our own scripts for the search, the relaxations and the size correction", "known_error": "As it's run here, against 33 measured levels of 4d and 5d metals on a site (21 in Si or Ge), this method was 0.12 eV off on average, or 10% of the gap (32% at worst), and mostly too high, where guessing mid-gap is 26% off. Any that it didn't find in the gap (6) count as at its edge. That passed our mark. The tests of the method as it's run here weren't blind: the calculation, and our rules for which values count, were refined after results on those cases had been seen, though nothing was fitted to them."}, "values": {"host_band_gap_eV": 3.31, "stable_charges": [1, 0], "transition_levels": [{"charges": "+1/0", "above_valence_band_eV": 0.63, "below_conduction_band_eV": 2.68}], "capture_of_a_carrier": {"charge_before": 1, "captures": "electron", "zero_phonon_line_eV": 2.68, "relaxation_energy_eV": 0.67, "mean_phonon_energy_meV": 68, "huang_rhys_factor": 9.7, "classical_barrier_to_nonradiative_capture_eV": 1.52, "emission_peak_if_radiative_eV": 2.01, "emission_width_at_300_K_eV": 0.54}}}, "DD-RSH-CAM": {"method": {"name": "DD-RSH-CAM supercell at one k-point, with the atoms relaxed from where r²SCAN left them after a search in PBEsol, and also from where the other hybrid did, and corrected for its size, with r²SCAN's changes of energy in a larger supercell of 280 atoms", "program": "Our DFT code, after the semilocal runs in VASP 6.6.1, with our own scripts for the search, the relaxations and the size correction", "known_error": "As it's run here, against 31 measured levels of 4d and 5d metals on a site (21 in Si or Ge), this method was 0.17 eV off on average, or 13% of the gap (32% at worst), and mostly too high, where guessing mid-gap is 25% off. Any that it didn't find in the gap (6) count as at its edge. That passed our mark. It gave no value for 2 more. The tests of the method as it's run here weren't blind: the calculation, and our rules for which values count, were refined after results on those cases had been seen, though nothing was fitted to them."}, "values": {"host_band_gap_eV": 4.78, "stable_charges": [2, 1, 0], "transition_levels": [{"charges": "+2/+1", "above_valence_band_eV": 1.18, "below_conduction_band_eV": 3.59}, {"charges": "+1/0", "above_valence_band_eV": 1.59, "below_conduction_band_eV": 3.19}], "capture_of_a_carrier": {"charge_before": 1, "captures": "electron", "zero_phonon_line_eV": 3.19, "relaxation_energy_eV": 1.2, "mean_phonon_energy_meV": 47, "huang_rhys_factor": 25.2, "classical_barrier_to_nonradiative_capture_eV": 0.83, "emission_peak_if_radiative_eV": 1.99, "emission_width_at_300_K_eV": 0.66}}}}, "agreement": "The functionals r²SCAN, HSE06 and DD-RSH-CAM agree that this defect can turn positive (a donor level), but not on its charges: in r²SCAN and DD-RSH-CAM it is stable at a charge of +2, +1 and 0; in HSE06 at +1 and 0. A level counts here however deep it is, and needn't dope the crystal. Of the levels that can be compared, (+1/0) differs most: r²SCAN, HSE06 and DD-RSH-CAM put it 33%, 19% and 33% of the way up their gaps, and differ by 14% of the gap. These results aren't independent: the hybrids start from r²SCAN's structures and spins, or from each other's, and try no other charge, and r²SCAN takes HSE06's band edges. At a charge of +2 their spins differ, with a net moment of 0 μB in r²SCAN, 0 μB in HSE06 and 2 μB in DD-RSH-CAM.", "formation_energy_from_the_elements_in_mid_gap": {"about": "The guest comes from its element at 0 K, and any atom that it replaces returns to its own, so no compound limits their chemical potentials. The Fermi level is in the middle of HSE06's gap, and each method has its own lowest charge there. The elements have r²SCAN's structures and magnetic orders in each method, but for weak moments and moves worth under 0.05 eV, and any change that r²SCAN found in a larger supercell is added in each. Unless it's noted otherwise, the r²SCAN and rev-vdW-DF2 values are VASP's, shifted by our DFT code's difference from it on single points in r²SCAN. The HSE06 value comes from the same code and supercells as its levels, with no dispersion forces. The rev-vdW-DF2 value comes from single points in VASP on r²SCAN's structures and spins, at each charge within 0.5 eV of the lowest in r²SCAN. HSE06's and rev-vdW-DF2's formation energies haven't been checked against measurements. HSE06's value rests on elemental Pt, and a hybrid is poorly suited to a metal with partly filled d bands.", "r²SCAN": {"program": "VASP, shifted towards our DFT code", "charge": 0, "energy_eV": 3.43}, "HSE06": {"program": "our DFT code", "charge": 0, "energy_eV": 3.21, "by_charge_with_fermi_level_at_valence_band_top_eV": {"+1": 2.58, "0": 3.21}}, "rev-vdW-DF2": {"program": "VASP, shifted towards our DFT code", "charge": 0, "energy_eV": 3.22}, "agreement": {"on_the_sign": "they agree", "spread_eV": 0.22, "spread_as_percent_of_the_mean_size": 7}}, "explaining_quantities": {"about": "These are for the first supercell, and the charges that came out stable, except those whose energy is only an estimate. Each functional relaxes from the last one's structure, and stops once it's predicted to gain under 8 meV more (16 in r²SCAN, after its first step), so distances may be a few hundredths of an Å off its own minimum, or still the last one's. One k-point can split bonds that should be equal, by as much as 6% for a soft centre in a narrow gap, and so a splitting of that size doesn't show a real distortion. A guest's move off its site may be false too. Orbitals are Kohn–Sham ones at the supercell's one k-point, which misses the band edges, and count from that functional's own valence-band top with no correction for the cell's charge, so they aren't transition levels. The nearest atoms needn't all be bonded.", "host_band_edges_on_r²SCAN's_structure_with_the_mean_potentials_aligned": {"r²SCAN": {"valence_band_top_eV": 0.0, "conduction_band_bottom_eV": 2.01}, "HSE06": {"valence_band_top_eV": -0.96, "conduction_band_bottom_eV": 2.31}}, "host_static_permittivity_in_r²SCAN_principal_values": [10.9, 10.9, 10.9], "r²SCAN": {"moments_and_shares": "within VASP's atomic spheres", "nearest_atoms_of_the_replaced_atom_Å": {"O": [2.04, 2.04, 2.08, 2.08, 2.11, 2.11]}, "by_charge": {"+2": {"nearest_atoms_Å": {"O": [1.98, 1.98, 2.02, 2.02, 2.03, 2.03]}, "guest_off_its_site_Å": 0.06, "largest_move_of_a_host_atom_Å": 0.1, "the_cell's_moment_μB": 0, "highest_filled_orbital": {"eV": -0.05, "percent_on_the_guest": 4}, "lowest_empty_orbital": {"eV": -0.03, "percent_on_the_guest": 21}}, "+1": {"nearest_atoms_Å": {"O": [1.98, 1.98, 2.02, 2.03, 2.04, 2.04]}, "guest_off_its_site_Å": 0.06, "largest_move_of_a_host_atom_Å": 0.1, "the_cell's_moment_μB": 1, "moment_on_the_guest_μB": 0.27, "highest_filled_orbital": {"eV": -0.03, "percent_on_the_guest": 8}, "lowest_empty_orbital": {"eV": 0.2, "percent_on_the_guest": 30}}, "0": {"nearest_atoms_Å": {"O": [2.02, 2.03, 2.04, 2.05, 2.06, 2.07]}, "guest_off_its_site_Å": 0.06, "largest_move_of_a_host_atom_Å": 0.06, "the_cell's_moment_μB": 0, "highest_filled_orbital": {"eV": 0.29, "percent_on_the_guest": 33}, "lowest_empty_orbital": {"eV": 2.76, "percent_on_the_guest": 1}}}}, "HSE06": {"moments_and_shares": "Hirshfeld's and Voronoi's, in our DFT code", "nearest_atoms_of_the_replaced_atom_Å": {"O": [2.03, 2.03, 2.07, 2.07, 2.1, 2.1]}, "by_charge": {"+1": {"nearest_atoms_Å": {"O": [1.94, 1.94, 1.99, 1.99, 2.01, 2.01]}, "guest_off_its_site_Å": 0.05, "largest_move_of_a_host_atom_Å": 0.12, "the_cell's_moment_μB": 1, "moment_on_the_guest_μB": 0.41, "highest_filled_orbital": {"eV": 0.0, "percent_on_the_guest": 8}, "lowest_empty_orbital": {"eV": 1.18, "percent_on_the_guest": 38}}, "0": {"nearest_atoms_Å": {"O": [2.0, 2.0, 2.01, 2.02, 2.03, 2.03]}, "guest_off_its_site_Å": 0.07, "largest_move_of_a_host_atom_Å": 0.07, "the_cell's_moment_μB": 0, "highest_filled_orbital": {"eV": 0.39, "percent_on_the_guest": 29}, "lowest_empty_orbital": {"eV": 4.06, "percent_on_the_guest": 0}}}}, "DD-RSH-CAM": {"moments_and_shares": "Hirshfeld's and Voronoi's, in our DFT code", "nearest_atoms_of_the_replaced_atom_Å": {"O": [2.01, 2.02, 2.06, 2.06, 2.09, 2.09]}, "by_charge": {"+2": {"nearest_atoms_Å": {"O": [1.94, 1.94, 1.98, 1.98, 2.0, 2.0]}, "guest_off_its_site_Å": 0.04, "largest_move_of_a_host_atom_Å": 0.26, "the_cell's_moment_μB": 2, "moment_on_the_guest_μB": 0.2, "highest_filled_orbital": {"eV": -0.05, "percent_on_the_guest": 0}, "lowest_empty_orbital": {"eV": 3.36, "percent_on_the_guest": 8}}, "+1": {"nearest_atoms_Å": {"O": [1.92, 1.98, 1.98, 1.99, 2.01, 2.03]}, "guest_off_its_site_Å": 0.05, "largest_move_of_a_host_atom_Å": 0.23, "the_cell's_moment_μB": 1, "moment_on_the_guest_μB": 0.15, "highest_filled_orbital": {"eV": 0.11, "percent_on_the_guest": 18}, "lowest_empty_orbital": {"eV": 3.62, "percent_on_the_guest": 14}}, "0": {"nearest_atoms_Å": {"O": [1.99, 1.99, 2.0, 2.01, 2.02, 2.02]}, "guest_off_its_site_Å": 0.06, "largest_move_of_a_host_atom_Å": 0.07, "the_cell's_moment_μB": 0, "highest_filled_orbital": {"eV": 0.42, "percent_on_the_guest": 29}, "lowest_empty_orbital": {"eV": 5.56, "percent_on_the_guest": 0}}}}}, "structure": {"host": {"relaxed_in": "r²SCAN", "relaxed_by": "our DFT code", "cell": {"a": 6.133, "c": 8.615}, "sites": [["Zn", "4a", 0, 0.225, 0], ["Zn", "4c", 0.2538, 0.2538, 0.375], ["Sn", "4b", 0.5, 0.2339, 0], ["O", "8d", 0.0103, 0.2554, 0.7561], ["O", "8d", 0.2574, 0.4776, 0.9901]], "starting_structure": "a calculated one from the Alexandria database"}, "defect_in_r²SCAN": {"supercell_vectors_Å": [[6.133, 6.133, -8.615], [6.133, -6.133, -8.615], [-6.133, 6.133, -8.615]], "the_16_nearest_atoms_from_the_guest_by_charge_Å": {"+2": [["O", -1.44, -1.36, -0.04], ["O", 1.44, -1.36, 0.04], ["O", -1.44, 1.42, -0.07], ["O", 1.44, 1.42, 0.07], ["O", 0.15, 0.06, 2.03], ["O", -0.14, 0.05, -2.03], ["Zn", -3.09, -0.1, -0.01], ["Zn", 3.09, -0.1, 0.0], ["Zn", -1.65, -1.5, -2.17], ["Zn", 1.65, -1.51, 2.17], ["Sn", 1.63, 1.57, 2.16], ["Sn", -1.62, 1.57, -2.17], ["Zn", -1.5, -3.04, 1.08], ["Zn", -1.52, 0.06, 3.22], ["Zn", 1.5, -3.04, -1.09], ["Zn", 1.52, 0.06, -3.22]], "+1": [["O", 1.44, -1.36, 0.05], ["O", -1.44, -1.36, -0.04], ["O", 1.44, 1.42, 0.08], ["O", -1.44, 1.42, -0.07], ["O", -0.15, 0.06, -2.03], ["O", 0.14, 0.06, 2.04], ["Zn", 3.08, -0.1, 0.01], ["Zn", -3.09, -0.1, 0.0], ["Zn", -1.66, -1.5, -2.16], ["Zn", 1.66, -1.5, 2.17], ["Sn", -1.63, 1.57, -2.16], ["Sn", 1.62, 1.57, 2.17], ["Zn", 1.49, -3.04, -1.08], ["Zn", -1.5, -3.04, 1.08], ["Zn", 1.51, 0.07, -3.22], ["Zn", -1.52, 0.07, 3.22]], "0": [["O", 1.46, -1.4, 0.05], ["O", -1.47, -1.39, -0.08], ["O", 0.14, 0.06, 2.03], ["O", -0.15, 0.06, -2.05], ["O", 1.48, 1.44, 0.07], ["O", -1.49, 1.43, -0.09], ["Zn", 3.05, -0.12, -0.01], ["Zn", -3.06, -0.12, -0.01], ["Zn", 1.66, -1.49, 2.13], ["Zn", -1.67, -1.49, -2.15], ["Sn", 1.62, 1.56, 2.14], ["Sn", -1.64, 1.57, -2.16], ["Zn", -1.48, -3.02, 1.05], ["Zn", 1.48, -3.02, -1.08], ["Zn", -1.52, 0.07, 3.2], ["Zn", 1.5, 0.07, -3.22]]}}}, "notes": {"on all the methods": ["Charges from +2 to −2 were calculated, in a supercell of 112 atoms whose images lie 12.2 Å apart. There, at one mean-value k-point, away from Γ, VASP relaxed 39 defect structures with PBEsol, and then, with r²SCAN, the best at each charge that the defect held. A relaxation stops, often at its first step in the second functional, once it is predicted to gain under 4 meV more in the first or 8 meV in the second (16 after its first step), and that gain is counted. One that runs out of steps may have up to 50 meV left. The size correction (after Kumagai and Oba) uses a static permittivity of 10.9. Of the structures in PBEsol, 12 began from random distortions, at charges of +2, +1 and 0. Where PBEsol left other forms near the best there, the lowest few were relaxed in r²SCAN too. That stage found no clearly lower state that is counted.", "An electron that might trap itself beside it wasn't sought.", "Only the nearest neighbours are listed, so longer bonds may be left out.", "Every value leaves out spin–orbit coupling, which in r²SCAN hardly changes the host's gap. It is strong in the 5d shell of Pt, so any level or spin that involves that shell is less sure.", "The host was relaxed with its symmetry kept. On a coarser k-mesh that both codes took, VASP's gap with the supercell's PAW files differs from our DFT code's in HSE06 by −0.052 eV (−1.6%), and in DD-RSH-CAM by −0.070 eV (−1.5%). The conduction-band bottom is set by our DFT code's gap, so depths below it from VASP's cells would change by as much against VASP's own.", "DD-RSH-CAM's share of exact exchange comes from the electronic permittivity in r²SCAN, and wasn't made self-consistent. Fitted to the screening in the random-phase approximation on r²SCAN's bands, its inverse range is 1.46 Å⁻¹.", "The search can still miss a lower structure. In 91 settled defects of a random sample, twelve further random starting structures at each charge that they held lowered the least energy at some Fermi level by over 0.1 eV in 11, in r²SCAN's first supercell. The median of those falls was 0.4 eV (17% of the gap), and the largest 1.9 eV. Counting unstable charges too, 27 of 424 states fell by over 0.1 eV. This record's values include no such further random structures.", "To scale any error here, 0.1 eV is 3.1% of this crystal's gap in HSE06. The tests and other runs of ours that the methods' notes cite mostly used earlier builds of the programs."], "on r²SCAN": ["At a charge of +2, r²SCAN in our DFT code has a state with a net moment of 2.0 μB that lies 0.09 eV lower on the same structure. It has a carrier in a wide orbital, which that functional's narrow gap favours, so it may be false.", "Aligned by the mean electrostatic potential, HSE06's valence-band top lies 0.96 eV below r²SCAN's, and its conduction-band bottom 0.30 eV above r²SCAN's, whose gap is 2.01 eV with the supercell's settings. Unless it is said below, a deep level stays put while those edges move, so its depth changes by that edge's shift.", "With r²SCAN, VASP also relaxed the states that are stable or nearly so in a larger supercell, of 280 atoms whose images lie 16.2 Å apart, and corrected them likewise. That changed their energies by −0.09 eV at +2, 0.00 eV at +1, +0.01 eV at +1 with the hole trapped and +0.01 eV at 0. The results include those changes, while the structures and the relaxation that follows a capture are the first cell's. Any other charge takes the change of the nearest one that was repeated without a trapped carrier. Counting from the valence-band top, the first cell alone gave (+2/+1) at 0.54 eV; (+1/0) at 1.08 eV.", "At a charge of 0, it has 6 O at 2.02 to 2.07 Å, where Sn had 6 O at 2.03 to 2.11 Å. At a charge of +1, with one unpaired electron, it has 6 O at 1.98 to 2.04 Å, where Sn had 6 O at 2.03 to 2.11 Å. At a charge of +2, it has 6 O at 1.98 to 2.03 Å, where Sn had 6 O at 2.03 to 2.11 Å.", "These energies put the crystal 7 meV per atom above its competing phases of other formulas, which is within the functional's error, so it is taken as level with them, which narrows the chemical potentials' range or fixes them.", "At a charge of +1 the defect can capture an electron from the conduction-band bottom, which frees 2.19 eV. The atoms then move, by 1.0 amu^½ Å in mass-weighted distance, and give 0.47 eV to phonons, so the emission peaks at 1.72 eV. Of that relaxation, 0.26 eV is the correction for the cell's size, mostly for the ions' polarisation beyond it. The motion and its forces are only those within the cell. By the forces that set off that motion, the phonons' mean energy is 63 meV, and so the Huang–Rhys factor is 7.5. That makes the band 0.41 eV wide at half its height in the cold, and 0.44 eV at 300 K. The two states' parabolas cross 1.6 eV up, which is the classical barrier to capture without light. Any error in HSE06's gap passes into these energies. Stiff modes rule the phonons' mean energy, so the Huang–Rhys factor is a lower bound. This isn't the light of a transition within Pt's own d or f shells, which wasn't calculated. In our tests of an earlier version of this method in GaN, emission peaks were 0.15 to 0.9 eV too low, or 4 to 26% of its gap.", "Where Pt has a partly filled d or f shell, its levels are less sure, since r²SCAN misplaces such a shell.", "O₂ is taken as no richer than at 1000 K and 1 bar, and all else is at 0 K. With the Fermi level less than 1.07 eV above the valence-band top its energy is below zero, so it would form until it had pushed the Fermi level back.", "The level (+2/+1) lies inside r²SCAN's own valence band, and would leave the gap if it moved with that edge to HSE06's. By this method, but for the move of the valence-band top to HSE06's, the last hole at a charge of +2 and +1 is bound hardly more deeply, if at all, than one that traps itself in the perfect crystal, which gains 0.42 eV with its self-interaction avoided. So it may belong or pass to the host, and those charges may not be stable. HSE06 often makes so wide a gap too narrow, by a few tenths of an eV or, in the widest, by over 2 eV, so levels may lie further from one edge or both than is given, and one just inside the true gap may be missed. The edges' error also passes into the formation energies of charged states, and of those with a shallow or localised carrier.", "The chemical potentials rest on energies at 0 K in r²SCAN, by our DFT code, of the elements, the host and any competing phases, each relaxed within its symmetry and searched for lower magnetic states in small cells. Those phases were picked from lists of known and predicted crystals by earlier calculations and learned potentials' estimates, so one may have been missed. Unmeasured cells that seem to be only the host with a little of the guest weren't counted."], "on HSE06": ["Our DFT code then relaxed the perfect cell and six of the defect's structures in HSE06, on the same lattice. The perfect cell's atoms moved by up to 0.02 Å, which gained 0.13 eV, and the defect's structures were given the same moves beforehand. The valence-band top and the gap of 3.31 eV are HSE06's by our DFT code for the crystal's own cell, whose atoms were relaxed likewise, but on a k-mesh and with its symmetry kept. That widened the gap by 0.04 eV.", "At each structure's end our DFT code searched for a lower electronic state, with the net spin free. The atoms were held in that search, so it can miss a state that is lower only once they have moved. At a charge of +2 the state that counts is that search's, with opposed moments and no net spin, and lies 0.28 eV below the state with no net spin from which the search began, which is part of its gain on relaxing.", "At a charge of +2 the defect was also relaxed from the structure and spin that it has in DD-RSH-CAM, which gave no clearly lower state that it holds tightly. At a charge of +1 the defect was also relaxed from the structure and spin that it has in DD-RSH-CAM, which gave no clearly lower state that it holds tightly.", "With r²SCAN, VASP also relaxed the states that are stable or nearly so in a larger supercell, of 280 atoms whose images lie 16.2 Å apart, and corrected them likewise. That changed their energies by −0.09 eV at +2, 0.00 eV at +1 and +0.01 eV at 0. HSE06 wasn't run in that cell, and its energies at those charges are given the same changes. Any other charge takes the change of the nearest one that was repeated without a trapped carrier. Where its own hole is spread and not trapped, that state takes the change of the one without it.", "As the Fermi level rises through the gap, the defect's charge goes from +1 to 0. (+1/0) lies 0.63 eV above the valence-band top and 2.68 eV below the conduction-band bottom. No negative state was found to be stable in the gap.", "Counting from the valence-band top, the study from r²SCAN's energies, in HSE06's gap of 3.27 eV on r²SCAN's structure, has (+2/+1) at 0.63 eV; (+1/0) at 1.08 eV.", "At a charge of 0, it has 6 O at 2.00 to 2.03 Å, where Sn had 6 O at 2.02 to 2.10 Å. At a charge of +1, with one unpaired electron and 41% of the atoms' spin on one Pt, it has 6 O at 1.94 to 2.01 Å, where Sn had 6 O at 2.02 to 2.10 Å.", "The defect's own relaxation in HSE06 gained 0.51 eV at +2, 0.09 eV at +1 and 0.04 eV at 0.", "At a charge of +1 the defect can capture an electron from the conduction-band bottom, which frees 2.68 eV. The atoms then move, by 1.3 amu^½ Å in mass-weighted distance, and give 0.67 eV to phonons, so the emission peaks at 2.01 eV. Of that relaxation, 0.28 eV is the correction for the cell's size, mostly for the ions' polarisation beyond it. The motion and its forces are only those within the cell. By the forces that set off that motion, the phonons' mean energy is 68 meV, and so the Huang–Rhys factor is 9.7. That makes the band 0.50 eV wide at half its height in the cold, and 0.54 eV at 300 K. The two states' parabolas cross 1.5 eV up, which is the classical barrier to capture without light. Any error in HSE06's gap passes into these energies. Stiff modes rule the phonons' mean energy, so the Huang–Rhys factor is a lower bound. This isn't the light of a transition within Pt's own d or f shells, which wasn't calculated. This hybrid's light, as it's calculated here, wasn't checked against measurement.", "Where Pt has a partly filled d or f shell, its levels are less sure, since its starting structures and spins come from semilocal functionals, and a hybrid too can misplace such a shell.", "In the study in r²SCAN, but for the move of the valence-band top to HSE06's, the last hole at a charge of +1 is bound hardly more deeply, if at all, than one that traps itself in the perfect crystal, which gains 0.42 eV with its self-interaction avoided. So it may belong or pass to the host, and that charge may not be stable. HSE06 often makes so wide a gap too narrow, by a few tenths of an eV or, in the widest, by over 2 eV, so levels may lie further from one edge or both than is given, and one just inside the true gap may be missed."], "on DD-RSH-CAM": ["Our DFT code then relaxed the perfect cell and six of the defect's structures in DD-RSH-CAM, on the same lattice. The perfect cell's atoms moved by up to 0.04 Å, which gained 0.55 eV, and the defect's structures were given the same moves beforehand. The valence-band top and the gap of 4.78 eV are DD-RSH-CAM's by our DFT code for the crystal's own cell, whose atoms were relaxed likewise, but on a k-mesh and with its symmetry kept. That widened the gap by 0.08 eV. DD-RSH-CAM's share of exact exchange falls from 100% at short range to 24% at long range, which is the inverse of the crystal's electronic permittivity, and is half way between at 0.3 Å.", "At each structure's end our DFT code searched for a lower electronic state, with the net spin free. The atoms were held in that search, so it can miss a state that is lower only once they have moved. At a charge of +2 the state that counts is that search's, with two unpaired electrons, and lies 1.34 eV below the state with no net spin from which the search began, which is part of its gain on relaxing.", "At a charge of +2 the defect was also relaxed from the structure and spin that it has in HSE06, which gave no clearly lower state that it holds tightly. At a charge of +1 the defect was also relaxed from the structure and spin that it has in HSE06, which gave no clearly lower state that it holds tightly.", "With r²SCAN, VASP also relaxed the states that are stable or nearly so in a larger supercell, of 280 atoms whose images lie 16.2 Å apart, and corrected them likewise. That changed their energies by −0.09 eV at +2, 0.00 eV at +1 and +0.01 eV at 0. DD-RSH-CAM wasn't run in that cell, and its energies at those charges are given the same changes. Any other charge takes the change of the nearest one that was repeated without a trapped carrier. Where its own hole is spread and not trapped, that state takes the change of the one without it.", "As the Fermi level rises through the gap, the defect's charge goes from +2 to +1, then 0. (+2/+1) lies 1.18 eV above the valence-band top and 3.59 eV below the conduction-band bottom. (+1/0) lies 1.59 eV above the valence-band top and 3.19 eV below the conduction-band bottom. No negative state was found to be stable in the gap.", "Counting from the valence-band top, the study from r²SCAN's energies, in HSE06's gap of 3.3 eV, has (+2/+1) at 0.63 eV; (+1/0) at 1.08 eV. That puts (+2/+1) 2.64 eV and (+1/0) 2.19 eV below HSE06's conduction-band bottom.", "At a charge of 0, it has 6 O at 1.99 to 2.02 Å, where Sn had 6 O at 2.01 to 2.09 Å. At a charge of +1, with one unpaired electron and 77% of the atoms' spin on one O, it has 6 O at 1.92 to 2.03 Å, where Sn had 6 O at 2.01 to 2.09 Å. At a charge of +2, with two unpaired electrons and 82% of the atoms' spin on two O, it has 6 O at 1.94 to 2.00 Å, where Sn had 6 O at 2.01 to 2.09 Å.", "The defect's own relaxation in DD-RSH-CAM gained 1.81 eV at +2, 0.29 eV at +1 and 0.04 eV at 0.", "At a charge of +1 the defect can capture an electron from the conduction-band bottom, which frees 3.19 eV. The atoms then move, by 3.3 amu^½ Å in mass-weighted distance, and give 1.20 eV to phonons, so the emission peaks at 1.99 eV. Of that relaxation, 0.30 eV is the correction for the cell's size, mostly for the ions' polarisation beyond it. The motion and its forces are only those within the cell. By the forces that set off that motion, the phonons' mean energy is 47 meV, and so the Huang–Rhys factor is 25. That makes the band 0.56 eV wide at half its height in the cold, and 0.66 eV at 300 K. The two states' parabolas cross 0.83 eV up, which is the classical barrier to capture without light. Any error in DD-RSH-CAM's gap passes into these energies. Stiff modes rule the phonons' mean energy, so the Huang–Rhys factor is a lower bound. This isn't the light of a transition within Pt's own d or f shells, which wasn't calculated. This hybrid's light, as it's calculated here, wasn't checked against measurement.", "Where Pt has a partly filled d or f shell, its levels are less sure, since its starting structures and spins come from semilocal functionals, and a hybrid too can misplace such a shell.", "In the study in r²SCAN, but for the move of the valence-band top to HSE06's, the last hole at a charge of +2 and +1 is bound hardly more deeply, if at all, than one that traps itself in the perfect crystal, which gains 0.42 eV with its self-interaction avoided. So it may belong or pass to the host, and those charges may not be stable. In our tests on oxides of Zn, Cd or main-group metals, DD-RSH-CAM's gap was usually wider than the measured one, in nine of them by 0.7 eV on average. So this gap may be too wide, and levels may lie nearer one edge or both than is given.", "The search can miss holes that are trapped on separate anions, and the hybrid was given a further start for them only where its notes say so, on one choice of atoms. So a state with several holes may lie lower than any here, by some tenths of an eV or more, which would move or add levels on the valence band's side."]}, "run_times": ["HSE06 single point, with a search for lower states, in our DFT code (112 atoms): 18 s on one H100.", "HSE06 relaxation, with a search for lower states, in our DFT code (112 atoms): 21 s on one H200.", "HSE06 band edges of the host in our DFT code (28 atoms): 30 s on 16 vCPUs (AMD EPYC).", "HSE06 relaxation of the host's own cell in our DFT code (28 atoms): 87 s on 8 vCPUs (AMD EPYC).", "HSE06 band edges of the host in our DFT code (28 atoms): 61 s on 8 vCPUs (AMD EPYC).", "HSE06 relaxation, with a search for lower states, in our DFT code, 6 runs (112 atoms): 848 to 6,232 s each on 16 vCPUs (AMD EPYC, Intel Xeon).", "DD-RSH-CAM single point, with a search for lower states, in our DFT code, 2 runs (112 atoms): 397 to 419 s each on 16 vCPUs (AMD EPYC).", "DD-RSH-CAM relaxation, with a search for lower states, in our DFT code, 7 runs (112 atoms): 544 to 8,844 s each on 16 vCPUs (AMD EPYC, Intel Xeon).", "DD-RSH-CAM band edges of the host in our DFT code (28 atoms): 41 s on 16 vCPUs (AMD EPYC).", "DD-RSH-CAM relaxation of the host's own cell in our DFT code (28 atoms): 169 s on 8 vCPUs (Intel Xeon).", "DD-RSH-CAM band edges of the host in our DFT code (28 atoms): 123 s on 8 vCPUs (AMD EPYC).", "HSE06 single point, with a search for lower states, in our DFT code (112 atoms): 371 s on 16 vCPUs (Intel Xeon).", "HSE06 single point of a reference in our DFT code, 2 runs (1 to 2 atoms): 17 to 22 s each on 8 vCPUs (AMD EPYC).", "r²SCAN single point, with a search for lower states, in our DFT code, 4 runs (112 atoms): 42 to 370 s each on 16 vCPUs (AMD EPYC, Intel Xeon).", "r²SCAN single point of a reference in our DFT code, 2 runs (1 to 2 atoms): 3 to 4 s each on 8 vCPUs (AMD EPYC).", "G₀W₀ of the host in our DFT code (28 atoms): 94 s on 16 vCPUs (Intel Xeon).", "G₀W₀ of a doped supercell in our DFT code (112 atoms): 142 s on 16 vCPUs (Intel Xeon)."]}